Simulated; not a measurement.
{"formula": "Na2PuSbTe4", "space_group": "P2/m", "property": "band gap", "method": {"name": "HSE06, without phonons or spin–orbit coupling", "program": "dft", "known_error": "We have no test on such magnets, and in our tests on four magnetic dioxides of actinides HSE06 missed the measured gap by 0.3 eV on average."}, "notes": ["Whether the gap is direct is judged in the zone of the magnetic cell, which is twice as large as the crystal's primitive cell and folds its bands.", "Spin–orbit coupling, which is left out, splits a partly filled f shell, and may change this gap markedly.", "The remaining notes are on the crystal's structure and ground state.", "A partly filled 5f shell has several states in r²SCAN, and a calculation can end in one that is up to 0.1 eV per atom above the lowest, with another gap and another ranking of the magnetic orders.", "r²SCAN+rVV10 can choose the wrong magnetic order, or give one to a crystal that really has none."], "caution": "The crystal's structure or ground state is in some doubt; see the notes after the results.", "structure": {"cell": {"a": 7.734, "b": 4.472, "c": 7.815, "beta": 109.41}, "sites": [["Na", "1a", 0, 0, 0], ["Na", "1e", 0.5, 0.5, 0], ["Pu", "1f", 0, 0.5, 0.5], ["Sb", "1g", 0.5, 0, 0.5], ["Te", "2m", 0.2512, 0, 0.7379], ["Te", "2n", 0.2593, 0.5, 0.2649]], "relaxed_in": "r²SCAN+rVV10", "starting_structure": "a calculated one from the Alexandria database"}, "values": {"band_gap_eV": 1.21, "gap_type": "indirect", "least_direct_gap_eV": 1.38, "band_gap_with_spin_orbit_eV": null}, "ground_state": {"method": "r²SCAN+rVV10", "program": "dft", "energy_above_hull_meV_per_atom": 8, "band_gap_eV": 0.53, "band_gap_with_spin_orbit_eV": 0.53, "magnetic_order": "antiferromagnetic"}, "notes_on_the_results": {"notes": ["HSE06 with spin–orbit coupling isn't set up here for magnets. The change that the coupling makes in r²SCAN+rVV10 would leave a gap of 1.21 eV, but what it does to this partly filled shell there needn't hold in HSE06.", "The remaining notes are on the crystal's structure and ground state.", "The ground state's moments on plutonium are the spins alone, without the orbital moments that spin–orbit coupling brings. The real moments on plutonium, and their order, may be quite different, or they may vanish."]}, "run_times": {"this_property": ["HSE06 single point with band energies (16 atoms, 18 k-points, bands at 6 k-points, spin-polarised): 18 min on 16 vCPUs (Intel Xeon).", "HSE06 single point with band energies (16 atoms, 18 k-points, bands at 6 k-points, spin-polarised): 20 min on 32 vCPUs (AMD EPYC).", "PBEsol+U single point, 2 runs (16 atoms, 6 k-points, spin-polarised): 32 to 38 s each on 4 vCPUs (Intel Xeon).", "PBEsol+U search for the lowest filling of the orbitals (16 atoms, 6 k-points, spin-polarised, light settings): 5.0 min on 4 vCPUs (Intel Xeon).", "Together these used 16 vCPU-hours."]}}